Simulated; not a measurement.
{"formula": "LiAcOS", "space_group": "P4/nmm", "property": "relaxed structure and formation energy", "method": {"name": "r²SCAN", "program": "dft", "known_error": "On compounds other than oxides and halides in our tests, it missed measured formation enthalpies by 0.06 eV per atom and volumes by 1.6% on average."}, "notes": ["A learned potential took the relaxation's first steps, and DFT finished it. No distortion of lower symmetry was looked for, except any that an order of spins or orbitals brings, so the crystal may be unstable against one.", "The values with spin–orbit coupling rest on a further run, with no atom moved. All the others leave it out.", "The hull is built from a list of measured and predicted phases of these elements, in the same method. Most of those were relaxed by a learned potential and then loosely by DFT, which in a few left the potential's cell as it was.", "The formation energy is relative to bcc Li, fcc Ac, O₂ molecules and orthorhombic S₈.", "Our list of phases has no other structure of this formula, so none was compared.", "Actinium has no stable isotope, so this crystal is radioactive.", "The gap in r²SCAN is typically 20 to 30% too narrow, by our tests."], "values": {"formation_energy_eV_per_atom": -2.713, "energy_above_hull_meV_per_atom": 0, "cohesive_energy_eV_per_atom": 5.44, "band_gap_eV": 3.72, "gap_is_direct": true, "least_direct_gap_eV": 3.72, "density_g_per_cm3": 6.17, "volume_Å3_per_atom": 18.99, "magnetic_order": "none", "formation_energy_with_spin_orbit_eV_per_atom": -2.71, "band_gap_with_spin_orbit_eV": 3.63, "least_direct_gap_with_spin_orbit_eV": 3.63, "dimensions_of_bonding": 3, "is_polar": false, "nearest_neighbours_Å": {"Ac–O": 2.45, "Li–S": 2.48}, "neighbours": {"Li": "4 S at 2.48 Å [LiS₄ tetrahedron]", "Ac": "4 O at 2.45 Å and 4 S at 3.41 Å", "O": "4 Ac at 2.45 Å", "S": "4 Li at 2.48 Å and 4 Ac at 3.41 Å"}, "shortest_distances_of_other_pairs_Å": {"Li–Li": 2.92, "Li–Ac": 3.76, "Ac–Ac": 3.94}, "lowest_mixture_of_other_formulas": [{"formula": "Ac2O2S", "space_group": "P-3m1", "share_of_atoms": 0.625, "formation_energy_eV_per_atom": -3.413, "structure_is_by_analogy": true}, {"formula": "Li2S", "space_group": "Fm-3m", "share_of_atoms": 0.375, "formation_energy_eV_per_atom": -1.511, "structure_is_from": "the Materials Project"}], "energy_above_that_mixture_meV_per_atom": -13}, "structure": {"origin_choice": 2, "cell": {"a": 4.128, "c": 8.915}, "sites": [["Li", "2a", 0.75, 0.25, 0], ["Ac", "2c", 0.25, 0.25, 0.352], ["O", "2b", 0.75, 0.25, 0.5], ["S", "2c", 0.25, 0.25, 0.8467]], "relaxed_in": "r²SCAN", "before_relaxation": {"source": "a calculated one from the Alexandria database", "space_group": "P4/nmm", "origin_choice": 2, "cell": {"a": 4.136, "c": 8.945}, "sites": [["Li", "2a", 0.75, 0.25, 0], ["Ac", "2c", 0.25, 0.25, 0.3521], ["O", "2b", 0.75, 0.25, 0.5], ["S", "2c", 0.25, 0.25, 0.8459]]}}, "notes_on_the_results": {"notes": ["Through its 4 S, Li shares edges with 4 Li and 4 Ac, and corners with 4 Li (Li–S–Li 113°) and 8 Ac. Through its 4 O and 4 S, Ac shares faces with 4 Ac, edges with 4 Li and 4 Ac, and corners with 8 Li and 4 Ac.", "No moments survive from a start with parallel spins.", "The band gap is direct, at Γ."]}, "run_times": {"relaxation_and_ground_state": ["The learned potential PET-MAD, first guess at the structure, which DFT may not use (8 atoms): 14 s on 4 vCPUs (Intel Xeon).", "r²SCAN single point, 3 runs (8 atoms): from 3 s (75 k-points) to 8 s (64 k-points, spin-polarised) on 4 vCPUs (AMD EPYC), summing to 18 s.", "r²SCAN relaxation (8 atoms, 64 k-points, 8 steps): 21 s on 4 vCPUs (AMD EPYC).", "r²SCAN single point with band energies, 2 runs (8 atoms, 64 k-points): 3 s (bands at 3 k-points) and 7 s (bands at 63 k-points) on 4 vCPUs (AMD EPYC).", "r²SCAN+SOC single point with band energies (8 atoms, 75 k-points, bands at 11 k-points): 19 s on 4 vCPUs (AMD EPYC).", "Together these used 5.5 vCPU-minutes."]}}